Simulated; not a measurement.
{"formula": "CuAgSb", "space_group": "F-43m", "property": "Bader charges", "method": {"name": "r²SCAN, with Bader's analysis of the density", "program": "our DFT code", "known_error": "In our tests on over 100 crystals, our DFT code's and VASP's mean charges of an element differed by 0.01 e in the median, and by about 0.3 e at most, in perchlorates, where our DFT code's match a calculation with all the electrons."}, "notes": ["A Bader charge is not an oxidation state: in a salt it's usually smaller, and in an alloy it also counts how the atoms share the space.", "Our own script averages the atoms' charges, and gives any maximum of the density on a bond between two like atoms of a non-metal or metalloid to those atoms.", "Electrons between the atoms, as in an electride, count as an atom's unless the density has a maximum there.", "The values leave out spin–orbit coupling."], "structure": {"cell": {"a": 6.158}, "sites": [["Cu", "4a", 0, 0, 0], ["Ag", "4c", 0.25, 0.25, 0.25], ["Sb", "4d", 0.75, 0.75, 0.75]], "relaxed_in": "r²SCAN", "starting_structure": "a calculated one from the Alexandria database"}, "values": {"mean_charges_e": {"Cu": 0.0, "Ag": 0.01, "Sb": 0.0}, "mean_basin_volumes_Å3": {"Cu": 13.4, "Ag": 19.3, "Sb": 25.7}}, "ground_state": {"method": "r²SCAN", "program": "our DFT code", "energy_above_hull_meV_per_atom": 39, "magnetic_order": "none"}, "run_times": {"this_property": ["Our DFT code, r²SCAN single point with Bader charges (3 atoms, 15×15×15 k-mesh): 13 s on 4 vCPUs (AMD EPYC)."]}}